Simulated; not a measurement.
{"formula": "CuAlS2", "space_group": "I-42d", "property": "point defect", "of": {"defect": "S vacancy"}, "method": {"name": "DD-RSH-CAM supercell at one k-point, with the atoms held where r²SCAN left them after a search in PBEsol, and corrected for its size", "program": "VASP 6.6.1, with our DFT code for the band gap and the permittivities, and pydefect 0.10.1 for the correction", "known_error": "Seven anion vacancies' levels were 0.2 eV from measured ones on average."}, "notes": ["Charges from +2 to −4 were calculated, in a supercell of 48 atoms whose images lie 9.9 Å apart. There, at one mean-value k-point, away from Γ, VASP relaxed 19 defect structures with PBEsol, and then, with r²SCAN, the best at each charge that the defect held. A relaxation stops, often at its first step in the second functional, once it is predicted to gain under 4 meV more in the first or 8 meV in the second, and that gain is counted. One that runs out of steps may have up to 50 meV left. The size correction (after Kumagai and Oba) uses a static permittivity of 7.8 to 8.1 by axis.", "Only the nearest neighbours are listed, so longer bonds may be left out.", "The remaining notes are on the crystal's structure and ground state.", "r²SCAN puts Cu's and Ag's filled d levels too high, so such a compound's gap is typically 0.6 to 1.1 eV too narrow, and can close."], "caution": "Some of these results are doubtful; see the notes after them.", "values": {"host_band_gap_eV": 3.94, "stable_charges": [2, 0, -1, -2], "transition_levels": [{"charges": "+2/0", "above_valence_band_eV": 1.07, "below_conduction_band_eV": 2.87}, {"charges": "0/-1", "above_valence_band_eV": 2.82, "below_conduction_band_eV": 1.12}, {"charges": "-1/-2", "above_valence_band_eV": 3.89, "below_conduction_band_eV": 0.05}]}, "structure": {"cell": {"a": 5.294, "c": 10.478}, "sites": [["Cu", "4a", 0, 0, 0], ["Al", "4b", 0, 0, 0.5], ["S", "8d", 0.2568, 0.25, 0.125]], "relaxed_in": "r²SCAN", "starting_structure": "a measured one from the Crystallography Open Database"}, "ground_state": {"method": "r²SCAN", "program": "our DFT code", "energy_above_hull_meV_per_atom": 0, "magnetic_order": "none"}, "notes_on_the_results": {"notes": ["VASP then ran DD-RSH-CAM on six of the defect's structures and on the perfect cell, with the atoms held. Those are the states that were stable in r²SCAN or might become so, and the hybrid hasn't tested any other charge. The valence-band top is the perfect cell's highest level, moved by r²SCAN's step from its k-point to the true top, and the gap of 3.9 eV is DD-RSH-CAM's by our DFT code. DD-RSH-CAM's share of exact exchange falls from 100% at short range to 17% at long range, which is the inverse of the crystal's electronic permittivity, and is half way between at 0.4 Å. In our tests DD-RSH-CAM gives Cu₂O its measured gap, but makes those of CuCl, CuBr and CuI 0.5 to 0.8 eV too wide.", "As the Fermi level rises through the gap, the defect's charge goes from +2 to 0, then −1, then −2. (+2/0) lies 1.07 eV above the valence-band top and 2.87 eV below the conduction-band bottom. It takes more than one electron at once (negative U), and there the charge +1 lies 1.32 eV higher. (0/−1) lies 2.82 eV above the valence-band top and 1.12 eV below the conduction-band bottom. (−1/−2) lies 3.89 eV above the valence-band top and 0.05 eV below the conduction-band bottom.", "Counting from the valence-band top, the study from r²SCAN's energies, in HSE06's gap of 3.2 eV, has (+2/0) at 0.56 eV; (0/−1) at 2.23 eV. That puts (+2/0) 2.59 eV and (0/−1) 0.93 eV below HSE06's conduction-band bottom.", "At a charge of +2, one Al atom nearby moves 1.0 Å away from the site, and then has 3 S at 2.19 to 2.22 Å, while one other Al atom moves 0.9 Å away from the site. At a charge of 0, its 2 nearest Al (at first 2.26 Å away) move about 0.3 Å inwards, and its 2 nearest Cu (at first 2.31 Å away) move about 0.8 Å inwards. At a charge of −1, with one unpaired electron and 63% of the atoms' spin on two Al and two Cu, one Cu atom nearby moves 1.1 Å towards the site, and then has 1 Cu at 2.47 Å, 2 Al at 2.48 to 2.72 Å and 2 S at 2.60 Å, while one other Cu atom moves 0.9 Å towards the site. At a charge of −2, one Cu atom nearby moves 1.1 Å, and then has 2 S at 2.35 to 2.51 Å, 1 Cu at 2.37 Å and 1 Al at 2.59 Å.", "That near the conduction-band bottom, and at so high a charge, (−1/−2) may not lie in the gap at all, given the error of the correction for the cell's size."]}, "run_times": {"this_property": ["Our DFT code, r²SCAN DFPT permittivity and Born charges with their ground state (8 atoms, 5×5×5 k-mesh, 6×6×6 k-mesh for the field's response in a reduced basis): 89 s on 16 vCPUs (AMD EPYC).", "Our DFT code, RPA@r²SCAN dielectric matrix at one q-point with its ground state (8 atoms, 9 k-points, 1,318 empty bands, 150 eV screening cutoff): 67 s on 16 vCPUs (Intel Xeon).", "Our DFT code, DD-RSH-CAM single point (8 atoms, 75 k-points): 21 s on 16 vCPUs (AMD EPYC).", "Our DFT code, DD-RSH-CAM's screened stand-in single point with band energies (8 atoms, 75 k-points, bands at 2 k-points): 32 s on 16 vCPUs (Intel Xeon).", "Our DFT code, r²SCAN single point (8 atoms, 75 k-points): 2 s on 4 vCPUs (AMD EPYC).", "Our DFT code, HSE06 single point with band energies (8 atoms, 75 k-points, bands at 2 k-points): 17 s on 16 vCPUs (AMD EPYC).", "Our DFT code, r²SCAN single point with band energies (8 atoms, 147 k-points, bands at 4 k-points): 3 s on 4 vCPUs (AMD EPYC).", "Our DFT code, r²SCAN DFPT Γ-point phonons, permittivity and Born charges with their ground state (8 atoms, 5×5×5 k-mesh, 6×6×6 k-mesh for the field's response in a reduced basis): 66 s on 16 vCPUs (AMD EPYC).", "pydefect, finite-size charge corrections, 27 runs: 1 to 3 s each on 4 vCPUs, summing to 57 s.", "Its runs, timed or not, include those on the perfect crystal, and the semilocal search for the defect's structures."]}}